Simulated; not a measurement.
{"step": "Ir(CH2CHCH2)(CO)2* → Ir(CO)2* + CH2CHCH2*", "face": "IrSi(011)", "about": "Part of a network of reactions for the thermal atomic layer deposition of IrSi on itself. The slab was cut from the crystal at rev-vdW-DF2's lattice (a = 5.556, b = 3.295, c = 6.265 Å), and is 7.4 Å thick, with its lowest 50% of atoms held and Si outermost. In rev-vdW-DF2 it had the lowest surface energy, by only 1 to 3%, of 38 endings of 9 low-index faces that aren't polar, each in its smallest cell, at chemical potentials midway between those of the film's equilibria with its two neighbouring solids. In rev-vdW-DF2's tests of this slab with Cl, CO and an adatom, a finer k-mesh than the energies' moved an energy of adsorption by up to 0.03 eV (1.6%), and more held layers by 0.07 eV (4.1%), where the percentages are of those energies' mean size.", "method": "Plane-wave PAW DFT in our DFT code. rev-vdW-DF2 made the structures and vibrations, from starts that learned potentials proposed, and r²SCAN+rVV10, optB88-vdW and RPBE are single points on those structures. optB88-vdW is close kin to rev-vdW-DF2, so their agreement shows little, and RPBE has no dispersion, so it binds large fragments too weakly. A star marks what is adsorbed. Each fragment is alone in its cell on a clean face, where a film that grows is crowded and rough. Energies are electronic, with no zero-point energy unless they say so. The slab is Ir48Si48, with its lowest 48 atoms held, in a cell of 1.57 nm² by 25 Å, with a dipole correction. Its k-mesh is 2×2 shifted for structures and 2×2 shifted for energies, which are extrapolated from a Gaussian smearing of 0.2 eV. Each energy had a search for lower electronic states. rev-vdW-DF2's also tested for a magnet, and the other methods have spin only where it found one. Wavenumbers are with the slab held still, so by the reduced mass the stretch of a bond to one of its atoms is too low, by up to about half where that atom is much the lighter. Reactants and products are each at their lowest found, and apart, from runs that aren't among those timed here. Atoms count as bonded within 1.22 times the sum of their covalent radii plus 0.1 Å, and hollows of different stacking aren't told apart.", "search": "The learned potential PET-MAD began 32 scans, and refined the lowest, which it also tried at 24 other places. Another learned potential climbed from 32 copies of the lowest tops. DFT tried 4 of the lowest paths, and a lower one may exist. Moves between sites and conformers are taken to be faster than the step. One calculator jumped between all these structures, which is the likely cause of any warning on its trajectory's energy.", "known_errors": ["Against 15 barriers of small molecules on Ru, Rh, Ir and NiAl, derived from measurements (three are those of functionals that match molecular beams, one of them RPBE), the mean absolute error was 0.41 eV (46% of the mean size) in rev-vdW-DF2, 0.50 (55%) in r²SCAN+rVV10, 0.35 (39%) in optB88-vdW and 0.16 (18%) in RPBE. On average rev-vdW-DF2 put the 7 from the gas 0.56 eV (77%) too low, the 5 splittings on the surface 0.29 eV (31%) too low and the 3 recombinations 0.28 eV (22%) too high. In rev-vdW-DF2, 29 differences between them of over 0.2 eV (0.87 on average) were 58% off, and 86% had the right sign. So rev-vdW-DF2 missed our pass mark (0.2 eV and 25%, with differences under 50% off and 85% right in sign). RPBE met it. Trends between faces are barely tested. No measured case had a halogen, a precursor or a large ligand, or was on Mo or a silicide.", "In all 26 whole reactions that were checked against tabulated enthalpies (of metal halides, carbonyls and RuO₄), all four methods put the way from the gaseous precursor to the film too far uphill, by a mean 1.6 to 1.9 eV a molecule (47% to 57% of the mean size). Their spread doesn't show this error, and how it's shared among the steps is unknown.", "A random 162 steps were searched again on PET-MAD alone, about three times as hard and from another seed. In rev-vdW-DF2 its top was over 0.1 eV lower (about 14% of a typical barrier) in 24, and that much higher in 11. Only 10 of the lower ones were converged saddles that lead to the products, and those were at most 0.5 eV lower.", "As a test of the program alone, VASP made r²SCAN+rVV10 single points on the same structures for 1099 steps of smaller fragments without spin. Its barriers differed from our DFT code's by a mean 0.004 eV (0.6% of their mean size), and by at most 0.03."], "outcome": "The top is a saddle that was converged on DFT's forces, with a negative curvature along its mode. DFT relaxations from its two sides gave the structures before and after it. Those could stop at 0.05 eV/Å, so either may be a shelf and no true minimum.", "top_above_the_reactants_eV": {"rev-vdW-DF2": 0.07, "r²SCAN+rVV10": 0.13, "optB88-vdW": 0.01, "RPBE": -0.03, "range": "0.16 eV, of values near zero (0.12 eV without RPBE)"}, "reaction_energy_eV": {"rev-vdW-DF2": -0.82, "r²SCAN+rVV10": -0.94, "optB88-vdW": -0.76, "RPBE": -0.9, "range": "0.18 eV, 21% of their mean size (0.18 eV without RPBE)", "signs": "agree"}, "rates": {"about": "By transition-state theory, at kT/h over the highest in free energy of the top and the two sides, with no tunnelling, diffusion or count of equivalent paths. Where two fragments meet, a constant is per site, and is to be multiplied by both coverages. The adsorbate's atoms vibrate harmonically on a rigid slab, with imaginary modes and those under 50 cm⁻¹ raised to that, which understates the entropy of what is loosely bound.", "°C": [200, 300, 400], "forward": {"rev-vdW-DF2_zero_point_change_to_the_top_eV": -0.02, "rev-vdW-DF2_prefactor_over_the_top_at_300_°C_per_s": "6.4e+12", "log10_rate_constant_per_s": {"rev-vdW-DF2": [12.2, 12.3, 12.4], "r²SCAN+rVV10": [11.6, 11.8, 12.0], "optB88-vdW": [12.8, 12.8, 12.8], "RPBE": [13.0, 13.1, 13.1], "range": [1.4, 1.3, 1.1], "range_without_RPBE": [1.2, 1.0, 0.8]}}, "backward": {"rev-vdW-DF2_zero_point_change_to_the_top_eV": -0.01, "rev-vdW-DF2_prefactor_over_the_top_at_300_°C_per_s": "5.9e+12", "log10_rate_constant_per_s": {"rev-vdW-DF2": [3.3, 5.0, 6.2], "r²SCAN+rVV10": [1.4, 3.4, 4.8], "optB88-vdW": [4.6, 6.0, 7.1], "RPBE": [3.2, 5.0, 6.3], "range": [3.2, 2.6, 2.3], "range_without_RPBE": [3.2, 2.6, 2.3]}}}, "in_rev-vdW-DF2": {"apart": {"Ir(CH2CHCH2)(CO)2*": "Ir to 4 Ir and 2 Si; C to 1 Si; C to 1 Ir", "Ir(CO)2*": "Ir to 4 Ir and 2 Si", "CH2CHCH2*": "C to 1 Si (×2); C to 1 Ir"}, "along_the_path": {"before": {"eV_against_the_top_on_the_structures_mesh": -0.05, "parting_Ir1–C7_Å": 2.37, "bonded": "Ir to 4 Ir and 2 Si; C to 1 Si; C to 1 Ir"}, "top": {"eV_against_the_top_on_the_structures_mesh": 0.0, "parting_Ir1–C7_Å": 2.9, "bonded": "Ir to 4 Ir and 2 Si; C to 1 Si; C to 1 Ir"}, "after": {"eV_against_the_top_on_the_structures_mesh": -0.31, "parting_Ir1–C7_Å": 3.62, "bonded": "Ir to 4 Ir and 2 Si; C to 1 Si (×2); C to 1 Ir"}}, "at_the_top": {"bonds_to_the_slab_Å": {"Ir1–Si(s)": [2.34, 2.65], "Ir1–Ir(s)": [2.81, 2.82, 2.82, 2.96], "C2–Si(s)": [1.96], "C12–Ir(s)": [2.04]}, "own_bonds_Å": {"C2–C5": 1.47, "C5–C7": 1.36, "Ir1–C10": 1.86, "C10–O11": 1.16, "Ir1–C12": 2.06, "C12–O13": 1.19}, "bader_charge_e": -1.04, "bader_charges_e": {"Ir1": -0.11, "C2": -0.56, "C5": -0.01, "C7": -0.08, "C10": 0.93, "O11": -1.11, "C12": 0.78, "O13": -1.11}, "work_function_eV": {"clean": 4.95, "with_it": 4.93}, "d_band_centre_of_the_bonded_atoms_when_clean_eV": -2.11, "largest_move_of_a_slab_atom_Å": 0.41, "wavenumbers_cm-1": "50i 57 64 73 90 107 116 131 138 164 227 263 380 386 436 445 459 476 502 511 703 741 869 926 980 1015 1039 1182 1275 1370 1414 1538 1764 1982 2946 3013 3048 3050 3143", "structure_Å": "Ir1 0.00 0.00 1.03; C2 -4.13 -1.34 2.14; H3 -4.73 -2.19 2.48; H4 -4.64 -0.39 2.38; C5 -2.76 -1.41 2.67; H6 -2.30 -2.40 2.70; C7 -2.01 -0.35 3.09; H8 -2.44 0.66 3.14; H9 -1.07 -0.52 3.61; C10 0.92 1.02 2.29; O11 1.45 1.68 3.07; C12 0.39 -1.95 1.55; O13 0.37 -2.59 2.55; Si(s) 0.13 -0.09 -1.61; Ir(s) 0.77 -2.29 -0.42; Ir(s) 0.25 2.25 -0.88; Ir(s) 2.35 0.32 -0.50; Ir(s) -1.82 -1.27 -0.69; Si(s) -1.81 1.16 0.11; Si(s) -4.15 -1.50 0.19"}}, "run_times": ["a search for a fragment's poses with the learned potential PET-MAD (109 atoms): 1,161 s on 16 vCPUs (AMD EPYC).", "a search for a step's saddles with the learned potential PET-MAD (109 atoms): 1,021 s on 16 vCPUs (Intel Xeon).", "rev-vdW-DF2 search for a saddle and its ends in our DFT code, with the learned potential PET-MAD choosing the steps, 2 runs (109 atoms): 1,036 to 1,261 s each on 16 vCPUs (AMD EPYC, Intel Xeon).", "rev-vdW-DF2 relaxation of a slab in our DFT code (96 atoms): 55 s on 16 vCPUs (AMD EPYC).", "rev-vdW-DF2 single point on a slab in our DFT code, with a search for lower electronic states, 3 runs (96 to 109 atoms): 29 to 286 s each on 16 vCPUs (AMD EPYC).", "r²SCAN+rVV10 single point on a slab in our DFT code, with a search for lower electronic states, 2 runs (96 to 109 atoms): 116 to 590 s each on 16 vCPUs (AMD EPYC, Intel Xeon).", "optB88-vdW single point on a slab in our DFT code, with a search for lower electronic states, 2 runs (96 to 109 atoms): 31 to 49 s each on 16 vCPUs (AMD EPYC).", "RPBE single point on a slab in our DFT code, with a search for lower electronic states, 2 runs (96 to 109 atoms): 21 to 33 s each on 16 vCPUs (AMD EPYC).", "searches for saddles and their ends with a learned potential, and not DFT (109 atoms): 10 s on one shared H100.", "rev-vdW-DF2 force constants of an adsorbate by finite differences in our DFT code, 3 runs (109 atoms): 695 to 1,498 s each on 16 vCPUs (AMD EPYC, Intel Xeon)."]}